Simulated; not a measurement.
{"formula": "Ge0.119Ti0.881O2", "space_group": "P4_2/mnm", "property": "random alloy", "of": {"alloy": "Ge1-xTixO2", "x": 0.881}, "method": {"name": "r²SCAN on a special quasirandom cell of 126 atoms, at 0 K and without the entropy of mixing; the gap is HSE06's without spin–orbit coupling, self-consistent on one k-point, plus what a dense mesh adds in the end members, and with degenerate band edges averaged", "program": "The DFT code, and icet 4.0 for the arrangement", "known_error": "In our tests on 25 oxides of early transition metals to which it gave 2 to 4 eV, HSE06 missed the measured gap, mostly an edge of absorption, by 0.4 eV on average, and was usually too wide."}, "notes": ["In our tests two codes' mixing energies differed by up to 1.3 meV per atom, which here would be 0.04 eV in the interaction parameter.", "The distances are means over each shared site's 6 nearest atoms.", "The formation energy is relative to ω-Ti (lower in r²SCAN than its usual form), diamond Ge and O₂ molecules.", "The TiO₂ on the hull lies 14 meV per atom below its usual form, which is in space group P4_2/mnm (COD 9001681).", "Our list of phases has no other structure of this formula, so none was compared."], "caution": "Some of these results are doubtful; see the notes after them.", "structure": {"cell": {"a": 4.576, "c": 2.949}, "sites": [[{"Ge": 0.119, "Ti": 0.881}, "2a", 0, 0, 0], ["O", "4f", 0.3049, 0.3049, 0]], "relaxed_in": "r²SCAN", "starting_structure": "one between the relaxed GeO2 and TiO2, both begun in the structure of GeO2, which is a measured one from the Crystallography Open Database"}, "values": {"band_gap_eV": 3.43, "band_gap_with_spin_orbit_eV": 3.43, "gap_type": null, "bowing_at_this_x_eV": null, "end_members_gaps_in_this_structure_eV": {"GeO2": 3.74, "TiO2": 3.38}, "mixing_energy_meV_per_atom": 8.4, "interaction_parameter_eV_per_shared_site": 0.24, "formation_energy_eV_per_atom": -3.126, "density_g_per_cm3": 4.45, "volume_Å3_per_atom": 10.29, "volume_above_vegards_law_percent": 0.3, "mean_nearest_neighbour_distances_Å": {"Ge–O": 1.9, "Ti–O": 1.96}}, "ground_state": {"method": "r²SCAN", "program": "dft", "energy_above_hull_meV_per_atom": 21}, "notes_on_the_results": {"notes": ["The conduction bottom has only 33% of its weight at Γ, unlike an end member's, so the gap counts as neither direct nor indirect. It may be narrower in a larger cell.", "The bowing has no value, since a band edge is unlike the end members'. Taken as they stand, the gaps would give −0.03 eV.", "By a learned potential, TiO2 would distort in this structure and gain 1 meV per atom. Its energy and volume leave that out, while the alloy's cell was free to distort, so the mixing energy may be too low, and the departure from Vegard's law may be the distortion's.", "Among measured and predicted phases the hull is of TiO2 (I4_1/amd) and GeO2 (P4_2/mnm), and lies 13 meV per atom below the end members in this structure, from which the mixing energy is taken.", "The structure is the supercell's average, in GeO2's symmetry, and the atoms lie up to 0.12 Å from its sites. A learned potential took the relaxation's first steps, and DFT finished it."]}, "run_times": {"this_property": ["r²SCAN single point, 7 runs (6 atoms): from 2 s (576 k-points) to 11 s (175 k-points, spin-polarised) on 4 vCPUs, summing to 41 s.", "r²SCAN relaxation, 4 runs (6 atoms): from 3 s (90 k-points, 2 steps) to 16 s (72 k-points, 7 steps) on 4 vCPUs (AMD EPYC), summing to 30 s.", "r²SCAN relaxation (126 atoms, 2×2×2 k-mesh, 10 steps): 18 min on 16 vCPUs (AMD EPYC).", "r²SCAN single point with band energies, 6 runs (6 atoms): from 1 s (160 k-points, bands at 3 k-points) to 5 s (160 k-points, bands at 118 k-points) on 4 vCPUs, summing to 19 s.", "r²SCAN single point with band energies (126 atoms, 1 k-point, bands at 1 k-point): 38 s on 16 vCPUs (Intel Xeon).", "The learned potential PET-MAD, first guess at the structure, which DFT may not use (6 atoms): 14 s on 4 vCPUs (Intel Xeon).", "The learned potential PET-MAD, relaxations of the shaken end members, with the choice of their supercell (126 atoms): 78 s on 4 vCPUs (Intel Xeon).", "HSE06 single point with band energies, 4 runs (6 atoms, bands at 4 k-points): from 18 s (200 k-points) to 26 s (21 k-points) on 16 vCPUs, summing to 87 s.", "icet and the learned potential PET-MAD, search for a special quasirandom structure, and its relaxation to start DFT from (126 atoms): 62 s on 4 vCPUs (Intel Xeon).", "r²SCAN+SOC single point with band energies, 2 runs (6 atoms, 21 k-points, bands at 4 k-points): 7 to 9 s each on 4 vCPUs (AMD EPYC).", "HSE06 single point with unfolded bands (126 atoms, 1 k-point, bands at 1 k-point): 13 min on 16 vCPUs (AMD EPYC).", "Together these used 9.2 vCPU-hours.", "Its runs, timed or not, include those on its pure end members."]}}